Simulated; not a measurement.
{"formula": "Rb2NpZrO6", "space_group": "Fm-3m", "property": "refractive index and optical absorption", "method": {"name": "r²SCAN by independent particles, moved to HSE06's gap, without excitons, local fields, phonons or spin–orbit coupling", "program": "dft", "known_error": "We have no test on magnets, and in our tests on 54 other crystals with direct gaps over 1.2 eV, it missed the refractive index measured below the gap by 3% on average."}, "notes": ["In a magnet one shift for all transitions is crude, and those within an ion's own shell, which colour many such crystals, are missing. With Np, spin–orbit coupling could lower the edge by anything from almost nothing to about 1.2 eV, and no value from this spectrum is corrected for that. If p, d or f levels of Np form a band edge, spin–orbit coupling mixes them, which can brighten a weak or forbidden transition, though not one that parity forbids. r²SCAN misplaces the f levels of Np, so the transitions from or to them are unreliable.", "Spin–orbit coupling, which is left out, splits a partly filled f shell, and may change the gap and this spectrum markedly.", "The onsets share the error of HSE06's gap. We have no test on such magnets, and in our tests on four magnetic dioxides of actinides HSE06 missed the measured gap by 0.3 eV on average.", "The remaining notes are on the crystal's structure and ground state.", "A partly filled 5f shell has several states in r²SCAN, and a calculation can end in one that is up to 0.1 eV per atom above the lowest, with another gap and another ranking of the magnetic orders.", "The ground state's moments on neptunium are the spins alone, without the orbital moments that spin–orbit coupling brings. The real moments on neptunium, and their order, may be quite different, or they may vanish.", "r²SCAN puts the filled 5f levels of neptunium too high and the empty ones too low, so the real gap may be much wider than r²SCAN's, as it was by 1.5 to 2 eV in our tests of three dioxides.", "With spin–orbit coupling a gap in r²SCAN is usually too narrow, so it needn't be nearer the real one than the gap without.", "r²SCAN can choose the wrong magnetic order, or give one to a crystal that really has none."], "caution": "Some of these results are doubtful; see the notes after them.", "values": {"refractive_index_at_long_wavelengths": 2.12, "electronic_permittivity": 4.5, "refractive_index_at_589_nm": 2.2, "abbe_number": 19, "onset_of_direct_absorption_at_1_per_μm_eV": 4.06, "onset_above_band_gap_eV": 0.48, "onset_of_direct_absorption_at_10_per_μm_eV": 4.15, "direct_absorption_at_589_nm_per_μm": 0, "efficiency_of_an_ideal_solar_cell_0.5_μm_thick_by_direct_absorption_percent": 0.0}, "structure": {"cell": {"a": 8.415}, "sites": [["Rb", "8c", 0.25, 0.25, 0.25], ["Np", "4a", 0, 0, 0], ["Zr", "4b", 0.5, 0.5, 0.5], ["O", "24e", 0.2477, 0, 0]], "relaxed_in": "r²SCAN", "starting_structure": "a calculated one from the Alexandria database"}, "ground_state": {"method": "r²SCAN", "program": "dft", "energy_above_hull_meV_per_atom": 43, "magnetic_order": "antiferromagnetic"}, "notes_on_the_results": {"notes": ["Every transition is moved up by 1.50 eV, which makes the least direct gap 3.59 eV, as in HSE06. That is also its band gap, to within 0.02 eV.", "The transition across r²SCAN's least direct gap is forbidden or nearly so: its Kane energy 2|p|²/m is under 0.01 eV. The first transition at that point whose mean Kane energy is 1 eV or more lies 2.88 eV higher.", "Direct absorption that is under 1 per μm, but can still matter in a thick piece, begins at the least direct gap of 3.59 eV.", "The polarisations' onsets lie close together: their spread, from where one reaches 1 per μm to where all do, is 0.05 eV.", "Up to 11 eV, the mean ε₂, smoothed by 0.1 eV, has 7 peaks, of which the lowest in energy and the most prominent are 4.3 at 4.4 eV, 4.7 at 4.8 eV, 4.6 at 6.4 eV and 5.9 at 7.9 eV.", "The order of its spins splits polarisations that the given structure makes alike, so the spread of the onsets is unsure, and the birefringence may owe something to that order."]}, "run_times": {"this_property": ["HSE06 single point with band energies, 2 runs (20 atoms, 36 k-points, bands at 3 k-points, spin-polarised): 2.5 to 6.2 min each on 16 vCPUs.", "PBEsol+U single point, 2 runs (20 atoms, 16 k-points, spin-polarised): 14 to 21 s each on 4 vCPUs (Intel Xeon).", "PBEsol+U search for the lowest filling of the orbitals (20 atoms, 16 k-points, spin-polarised, light settings): 29 s on 4 vCPUs (Intel Xeon).", "r²SCAN single point with independent-particle optics, 2 runs (20 atoms, 256 k-points, spin-polarised): 60 s (1 k-point for the optics, 64 empty bands) and 13 min (97 empty bands, k·p interpolation between the k-points) on 16 vCPUs (Intel Xeon).", "Together these used 6.1 vCPU-hours."]}}